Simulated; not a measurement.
{"formula": "Pd6AuAl2", "space_group": "Fmmm", "property": "electric field gradients and quadrupole couplings", "method": {"name": "r²SCAN", "program": "our DFT code", "known_error": "These runs use's own PAW data, which differ from the ground state's."}, "notes": ["The gradients are for atoms at rest. Vzz is the tensor's principal value of largest size. A coupling is the size of eQVzz/h, for the isotope's tabulated quadrupole moment Q (Stone, IAEA, INDC(NDS)-0833, 2021). A site's number counts its element's sites in the structure's order.", "Spin–orbit coupling is left out, which can move the gradients at and beside Au. In our tests it moved some heavy elements' by next to nothing, and Bi's in Bi₂Se₃ by over half."], "caution": "Some of these results are doubtful; see the notes after them.", "values": {"sites": {"Pd1": {"Vzz_1e21_V_per_m2": -4.78, "asymmetry": 0.58, "isotope": "105Pd", "quadrupole_coupling_size_MHz": 76.3, "highest_NQR_line_MHz": 21.6}, "Pd2": {"Vzz_1e21_V_per_m2": -4.34, "asymmetry": 0.65, "isotope": "105Pd", "quadrupole_coupling_size_MHz": 69.3, "highest_NQR_line_MHz": 19.4}, "Au": {"Vzz_1e21_V_per_m2": -4.59, "asymmetry": 0.37, "Vzz_axis": "along b", "isotope": "197Au", "quadrupole_coupling_size_MHz": 60.7, "highest_NQR_line_MHz": 31.0}, "Al": {"Vzz_1e21_V_per_m2": -0.65, "asymmetry": 0.22, "isotope": "27Al", "quadrupole_coupling_size_MHz": 2.3, "highest_NQR_line_MHz": 0.683}}}, "structure": {"cell": {"a": 4.153, "b": 10.382, "c": 12.427}, "sites": [["Pd", "8h", 0, 0.3342, 0], ["Pd", "16m", 0, 0.1525, 0.1748], ["Au", "4a", 0, 0, 0], ["Al", "8i", 0, 0, 0.3422]], "relaxed_in": "r²SCAN", "starting_structure": "a calculated one from the Alexandria database"}, "ground_state": {"method": "r²SCAN", "program": "our DFT code", "energy_above_hull_meV_per_atom": 37, "magnetic_order": "none"}, "notes_on_the_results": {"notes": ["By Löwdin's projections in our DFT code, Au's d orbitals hold 9.66 electrons, and dxy + dx²−y² − (dxz + dyz)/2 − dz² is −0.05, with z along the axis of Vzz. These counts move charge from anions to cations, so they compare only between sites with like neighbours, and to about 0.03 electron. A positive imbalance makes Vzz more positive, but uneven p orbitals, which aren't counted, often outweigh it.", "The gradient at Pd1 and Pd2 is what is left of large parts that cancel. In our repeats of gradients over 0.3 × 10²¹ V/m² that passed our other checks, our DFT code's and VASP's sizes differed by over a quarter at 3 of 36 sites of Pd.", "The gradient at Au is less sure than the known error says. Those of linear gold(I) were 11 to 38% too small, and those of square-planar gold(III) up to 1.9 mm/s off, most of all where the measured one is near zero.", "At Pd1, Pd2 and Al, a coarser mesh of k-points may change the gradient by up to a quarter, or by 0.04 × 10²¹ V/m² where it is small."]}, "run_times": {"this_property": ["Our DFT code, r²SCAN single point with electric field gradients (9 atoms, 3,000 k-points): 42 s on 4 vCPUs (AMD EPYC).", "Our DFT code, r²SCAN single point with electric field gradients on a coarser k-mesh as a check (9 atoms, 1,536 k-points): 84 s on 4 vCPUs (Intel Xeon).", "Our DFT code, r²SCAN single point (9 atoms, 648 k-points): 44 s on 4 vCPUs (Intel Xeon).", "Together these used 11 vCPU-minutes."]}}